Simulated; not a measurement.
{"material": "PtS₂ on HfS₂", "family": "stacked monolayers of transition-metal dichalcogenides", "design": {"first": "HfS2", "second": "PtS2"}, "what": "The band offsets of one monolayer on another. The barrier for an electron is the second sheet's conduction edge less the first's, and for a hole the first's valence edge less the second's. Where a sheet's two faces are of different elements, the one named last faces the other sheet. A polar sheet's free structure may be given either way up. No sheet's stability was tested. Structures are Cartesian, in Å.", "method": "Each free sheet is relaxed in r²SCAN+rVV10 within its structure type, after a rough relaxation in PBEsol. Its band edges against the vacuum are HSE06's, with r²SCAN's shift by spin–orbit coupling. A slightly strained common cell, relaxed in r²SCAN+rVV10, adds the dipole that joining makes. It stands for a twisted or incommensurate stack, on which the spacing and binding depend. The sheets' mixing of states and screening of each other are left out, as are excitons, and an alloy is one ordered cell. All is in VASP, without spin polarisation.", "check_against_measurements": {"summary": "Five measured barriers for electrons, all between dichalcogenides of Mo, W or Pt, were missed by 0.07 eV on average, and the difference between two that share a sheet by 0.13 eV, against 0.29 for predicting no change. Three are differences of excitons' energies that neglect their binding, so are probably too small (Baranowski 2017, Catanzaro 2023, Zhao 2024), one is converted from a valence offset (Li 2021, with Goryca 2019's gaps), and the only one from tunnelling spectra was missed by 0.26 eV (Zhang 2025). No polar sheet, no sheet of Zr, Hf or Pd, and no gap or binding energy was checked.", "properties": {"barrier for electrons": {"bar": "missed, with only five measured junctions and four independent changes, where it asks for six of each (their error in a change was 0.13 eV, against 0.29 for predicting none)", "least_change_taken_as_resolved": "0.3 eV"}}, "failed": {"barrier for holes": "an error in a change of 1.12 eV, against a bar of 0.35 and 1.07 for predicting no change, mostly through three doubtful measurements among nine"}}, "caution": "Some of these results are doubtful; see the notes after them.", "first": {"name": "HfS2", "formula": "HfS2", "structure_type": "octahedra, like CdI₂", "edges_against_the_facing_vacuum_eV": {"r2SCAN": {"valence": -6.692, "conduction": -5.065}, "HSE06": {"valence": -6.999, "conduction": -4.911}, "HSE06_with_spin_orbit_shift": {"valence": -6.925, "conduction": -4.918}}, "edges_in_this_cell's_zone": ["Γ", "M"], "gap_eV": 2.007, "least_direct_gap_eV": 2.883, "vacuum_rise_from_far_to_facing_side_eV": 0.0, "before_relaxing": {"symbols": ["S", "Hf", "S"], "cell": [[3.6465, 0.0, 0.0], [-1.82325, 3.157962, 0.0], [0.0, 0.0, 16.877623]], "positions": [[-0.0, 2.105308, 7.0], [0.0, 0.0, 8.438812], [1.82325, 1.052654, 9.877623]]}, "relaxed": {"symbols": ["S", "Hf", "S"], "cell": [[3.628752, 0.0, 0.0], [-1.814376, 3.142591, 0.0], [0.0, 0.0, 16.875097]], "positions": [[-0.0, 2.095061, 7.0], [-0.0, 0.0, 8.437548], [1.814376, 1.04753, 9.875097]]}}, "second": {"name": "PtS2", "formula": "PtS2", "structure_type": "octahedra, like CdI₂", "edges_against_the_facing_vacuum_eV": {"r2SCAN": {"valence": -6.638, "conduction": -4.574}, "HSE06": {"valence": -7.033, "conduction": -4.344}, "HSE06_with_spin_orbit_shift": {"valence": -6.944, "conduction": -4.323}}, "edges_in_this_cell's_zone": ["0.49 Å⁻¹ from Γ", "0.46 Å⁻¹ from Γ"], "gap_eV": 2.621, "least_direct_gap_eV": 2.742, "vacuum_rise_from_far_to_facing_side_eV": -0.0, "before_relaxing": {"symbols": ["S", "Pt", "S"], "cell": [[3.4463, 0.0, 0.0], [-1.72315, 2.984583, 0.0], [0.0, 0.0, 16.719636]], "positions": [[-0.0, 1.989722, 7.0], [0.0, 0.0, 8.359818], [1.72315, 0.994861, 9.719636]]}, "relaxed": {"symbols": ["S", "Pt", "S"], "cell": [[3.526141, 0.0, 0.0], [-1.76307, 3.053728, 0.0], [0.0, 0.0, 16.491463]], "positions": [[-0.0, 2.035818, 7.0], [-0.0, 0.0, 8.245732], [1.76307, 1.017909, 9.491463]]}}, "alignment": "type I, with both carriers lowest in HfS₂", "barriers_from_first_into_second_eV": {"electron": 0.58, "hole": 0.033}, "stack": {"principal_strains": [[-0.014, -0.014], [0.0147, 0.0147]], "spacing_A": 3.299, "rigid_binding_meV_per_A2": 14.45, "rise_of_second_sheet_by_the_dipole_eV": -0.014, "before_relaxing": {"symbols": ["S", "Hf", "S", "S", "Hf", "S", "S", "Hf", "S", "S", "Hf", "S", "S", "Hf", "S", "S", "Hf", "S", "S", "Hf", "S", "S", "Pt", "S", "S", "Pt", "S", "S", "Pt", "S", "S", "Pt", "S", "S", "Pt", "S", "S", "Pt", "S", "S", "Pt", "S"], "cell": [[9.466006, 0.0, 0.0], [-4.733003, 8.197803, 0.0], [0.0, 0.0, 22.76856]], "positions": [[4.05686, 0.780743, 7.0], [6.08529, 1.171115, 8.437548], [4.733003, 2.732601, 9.875097], [3.380716, 4.294087, 7.0], [5.409146, 4.684459, 8.437548], [4.05686, 6.245945, 9.875097], [0.676143, 1.951858, 7.0], [2.704573, 2.342229, 8.437548], [1.352287, 3.903716, 9.875097], [2.704573, 7.807432, 7.0], [0.0, 0.0, 8.437548], [8.11372, 1.561486, 9.875097], [-0.0, 5.465202, 7.0], [2.02843, 5.855574, 8.437548], [0.676144, 7.41706, 9.875097], [6.761433, 3.122973, 7.0], [-0.676143, 3.513344, 8.437548], [-2.02843, 5.074831, 9.875097], [-3.380717, 6.636317, 7.0], [-1.352287, 7.026688, 8.437548], [2.02843, 0.390372, 9.875097], [2.33843, 5.244831, 15.76856], [1.662287, 7.196688, 14.522828], [0.310001, 5.635203, 13.277097], [5.043003, 2.902602, 15.76856], [4.36686, 4.854459, 14.522828], [3.014574, 3.292973, 13.277097], [7.747576, 0.560372, 15.76856], [7.071433, 2.512229, 14.522828], [5.719147, 0.950744, 13.277097], [-1.042286, 4.073717, 15.76856], [-1.71843, 6.025574, 14.522828], [6.39529, 4.464088, 13.277097], [1.662287, 1.731487, 15.76856], [0.986143, 3.683344, 14.522828], [-0.366143, 2.121858, 13.277097], [-0.366143, 7.587061, 15.76856], [3.690717, 1.341115, 14.522828], [-2.394573, 7.977432, 13.277097], [5.719147, 6.415946, 15.76856], [0.31, 0.17, 14.522828], [3.690717, 6.806317, 13.277097]]}, "relaxed": {"symbols": ["S", "Hf", "S", "S", "Hf", "S", "S", "Hf", "S", "S", "Hf", "S", "S", "Hf", "S", "S", "Hf", "S", "S", "Hf", "S", "S", "Pt", "S", "S", "Pt", "S", "S", "Pt", "S", "S", "Pt", "S", "S", "Pt", "S", "S", "Pt", "S", "S", "Pt", "S"], "cell": [[9.466006, 0.0, 0.0], [-4.733003, 8.197803, 0.0], [0.0, 0.0, 22.656884]], "positions": [[4.057432, 0.779919, 7.002354], [6.08551, 1.170787, 8.461559], [4.734142, 2.733151, 9.929107], [3.379471, 4.293504, 7.001951], [5.409433, 4.684793, 8.462334], [4.058817, 6.24286, 9.915043], [0.674278, 1.952952, 7.001102], [2.703934, 2.342598, 8.462155], [1.351616, 3.902744, 9.927926], [2.704608, 7.806309, 7.00132], [-2e-06, 7.5e-05, 8.463448], [8.111008, 1.559438, 9.921709], [0.000729, 5.465349, 7.0], [2.028221, 5.855288, 8.462793], [0.676778, 7.417402, 9.926911], [6.762356, 3.123612, 7.002332], [-0.675629, 3.513772, 8.462553], [-2.025687, 5.07692, 9.922384], [-3.379432, 6.637087, 7.001247], [-1.352009, 7.026449, 8.462697], [2.02632, 0.393869, 9.9152], [2.338794, 5.245672, 15.656884], [1.660677, 7.197125, 14.438208], [0.309271, 5.633964, 13.2162], [5.042943, 2.902428, 15.655662], [4.366623, 4.853906, 14.437821], [3.012836, 3.294514, 13.217365], [7.74755, 0.559704, 15.656528], [7.071022, 2.511724, 14.436947], [5.720511, 0.95079, 13.217146], [-1.042054, 4.072291, 15.656708], [-1.717872, 6.024309, 14.437736], [6.392296, 4.461832, 13.220665], [1.662778, 1.731333, 15.656831], [0.98619, 3.683362, 14.4388], [-0.361703, 2.125531, 13.221336], [-0.367175, 7.588107, 15.65553], [3.691127, 1.342063, 14.436286], [-2.391992, 7.972038, 13.227296], [5.719035, 6.415673, 15.655889], [0.310132, 0.16986, 14.438906], [3.687184, 6.81097, 13.227978]]}}, "notes_on_the_results": {"warnings": ["One barrier is too near zero for this method to settle the type of alignment."]}, "run_times": ["r²SCAN+rVV10 relaxation of a free sheet in VASP, on 9×9 k-points, 2 runs (3 atoms): 196 to 265 s each on 16 vCPUs (Intel Xeon).", "r²SCAN and HSE06 bands of a free sheet in VASP, on 18×18 k-points, 2 runs (3 atoms): 206 to 285 s each on 16 vCPUs (AMD EPYC, Intel Xeon).", "r²SCAN bands of a free sheet with spin–orbit coupling in VASP, on 36×36 k-points, 2 runs (3 atoms): 313 to 525 s each on 16 vCPUs (AMD EPYC).", "r²SCAN+rVV10 search for the stack's spacing in VASP, on 3×3 k-points (42 atoms): 2,124 s on 16 vCPUs (Intel Xeon).", "r²SCAN+rVV10 relaxation of the stack in VASP, on 3×3 k-points (42 atoms): 1,004 s on 16 vCPUs (Intel Xeon).", "r²SCAN+rVV10 energy and dipole of the stack in VASP, on 3×3 k-points (42 atoms): 605 s on 16 vCPUs (Intel Xeon).", "r²SCAN+rVV10 energy and dipole of the stack's lower sheet in VASP, on 3×3 k-points (21 atoms): 490 s on 16 vCPUs (AMD EPYC).", "r²SCAN+rVV10 energy and dipole of the stack's upper sheet in VASP, on 3×3 k-points (21 atoms): 265 s on 16 vCPUs (Intel Xeon)."]}